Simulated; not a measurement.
{"formula": "TiVS3", "space_group": "P2_1/m", "property": "magnetic moments under pressure", "method": {"name": "r²SCAN, from cells of slightly less and more volume with the shape and atoms relaxed, at 0 K", "program": "dft", "known_error": "In our tests of r²SCAN on three strongly magnetic metals, the net moment's fall with pressure was within 12% of the measured one in two of them, but three times too small in YFe₂, and in 29 crystals whose d ln m/d ln V was 1 or more, another meta-GGA found no magnetic order in half, and typically differed by a factor of two in the rest."}, "notes": ["The remaining notes are on the crystal's structure and ground state.", "Without a U, r²SCAN can turn an insulating sulfide or selenide with moments into a metal, as r²SCAN did GaV₄S₈ in our tests, though most such metals had no gap in HSE06 either.", "r²SCAN can give a metal moments that are too large, or that the real one lacks, and can choose the wrong order."], "structure": {"cell": {"a": 6.054, "b": 3.433, "c": 8.708, "beta": 103.97}, "sites": [["Ti", "2e", 0.2243, 0.25, 0.4926], ["V", "2e", 0.3828, 0.25, 0.8603], ["S", "2e", 0.5317, 0.25, 0.3367], ["S", "2e", 0.752, 0.25, 1.0023], ["S", "2e", 0.9875, 0.25, 0.6771]], "relaxed_in": "r²SCAN", "starting_structure": "a calculated one from the Alexandria database"}, "values": {"log_moment_slope_with_log_volume": 1.11, "hydrostatic_bulk_modulus_GPa": 67.7}, "ground_state": {"method": "r²SCAN", "program": "dft", "energy_above_hull_meV_per_atom": 52, "magnetic_order": "antiferromagnetic"}, "notes_on_the_results": {"notes": ["With 2% less and more volume (steps of 0.02 in ln V), and the shape and atoms relaxed, in the same magnetic order, the pressure changes by +1.42 and −1.29 GPa, which is a bulk modulus of 67.7 GPa. Each 1% of volume changes a by 0.41%, b by 0.27% and c by 0.35%, and the angles too.", "The integral of the spin density's size, which is 0.55 μB per atom, changes by −2.29% when squeezed and by +2.16% when stretched, so d ln m/d ln V is 1.11."]}, "run_times": {"this_property": ["r²SCAN relaxation in a fixed cell, 7 runs (20 atoms, 240 k-points, spin-polarised): from 34 s (2 steps) to 73 s (4 steps) on 16 vCPUs, summing to 5.8 min."]}}